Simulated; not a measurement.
{"formula": "SnS2", "space_group": "R-3m", "property": "one free layer's structure and bands, and the energy to peel it off the crystal", "method": {"name": "r²SCAN+rVV10, with HSE06 for the gap that is marked so", "program": "dft", "known_error": "In our tests its exfoliation energies lay within the wide scatter of measurements for three crystals and 35% under the one measurement for a fourth, the gaps of 11 monolayers were on average a fifth narrower than tunnelling spectra give on a substrate (which itself narrows them), and the ionisation energies of three dichalcogenides were within 0.15 eV of the usual values on a substrate, so that with the narrow gaps their affinities came out 0.4 to 0.6 eV too large, while wide-gap BN's ionisation energy was 1.5 eV too small. Those tests were all without HSE06."}, "notes": ["The layer's other figures leave out spin–orbit coupling.", "The shortest contact between the crystal's layers is S–S.", "The layer was relaxed with about 14 Å of vacuum between its images, keeping its symmetry, and wasn't tested for distortions or unstable vibrations. Its cell is converged to about 0.3% by its stress, with any steps made between relaxations in fixed cells.", "The space group and the ground state are the bulk crystal's, as are the sizes of the errors in the later notes, though their warnings about the method hold for the layer too.", "The remaining notes are on the crystal's structure and ground state.", "A crystal with this formula and space group has been made, but this one began from another, predicted structure, and needn't have the same arrangement of atoms.", "The gap in r²SCAN+rVV10 is typically 20 to 30% too narrow, by our tests."], "caution": "Some of these results are doubtful; see the notes after them.", "structure": {"free_layer": {"layer_group_in_its_standard_setting": "p-3m1", "cell": {"a": 3.655, "b": 3.655, "gamma": 120.0}, "columns": ["element", "x", "y", "height_Å"], "atoms": [["Sn", 0.0, 0.0, 0.0], ["S", 0.3333, 0.6667, -1.466], ["S", 0.6667, 0.3333, 1.466]], "relaxed_in": "r²SCAN+rVV10"}, "bulk_crystal": {"cell": {"a": 3.661, "c": 18.062}, "sites": [["Sn", "3a", 0, 0, 0], ["S", "6c", 0, 0, 0.2524]], "relaxed_in": "r²SCAN+rVV10", "starting_structure": "a calculated one from the Open Quantum Materials Database"}}, "values": {"exfoliation_energy_meV_per_Å2": 15.4, "exfoliation_energy_meV_per_atom": 60, "exfoliation_energy_from_a_better_stacking_meV_per_Å2": 16.0, "layer_band_gap_eV": 1.95, "layer_gap_is_direct": false, "layer_least_direct_gap_eV": 2.21, "layer_valence_top_at": "a point 0.3 of the way from Γ to M", "layer_conduction_bottom_at": "M", "layer_band_gap_hse06_eV": 2.46, "layer_band_gap_with_spin_orbit_eV": 1.95, "layer_ionisation_energy_eV": 7.11, "layer_electron_affinity_eV": 5.16, "layer_magnetic_order": "none", "layer_thickness_between_outermost_nuclei_Å": 2.93, "layer_strain_when_freed_percent": -0.2, "layer_spacing_in_the_crystal_Å": 6.02, "shortest_contact_between_layers_Å": 3.75}, "ground_state": {"method": "r²SCAN+rVV10", "program": "dft", "energy_above_hull_meV_per_atom": 0, "magnetic_order": "none"}, "notes_on_the_results": {"notes": ["By an estimate from runs of rigid layers, the crystal would gain 0.6 meV/Å² by sliding its layers to another stacking.", "Where the edges lie is less sure than the gap, since other valleys may come close.", "In HSE06, by the DFT code, at the same positions and without spin–orbit coupling, the layer's gap is 2.46 eV, indirect by 0.28 eV. The crystal's gap in HSE06 is 1.96 eV.", "In the DFT code's r²SCAN+rVV10, the layer's gap is 1.95 eV with spin–orbit coupling and 1.95 eV without."]}, "run_times": {"this_property": ["r²SCAN+rVV10 single point, 8 runs (3 atoms): from 4 s to 7 s (both of those: 245 k-points) on 4 vCPUs (AMD EPYC), summing to 40 s.", "r²SCAN+rVV10 relaxation in a fixed cell, 3 runs (3 atoms, 49 k-points, cell with vacuum): from 4 s (3 steps) to 7 s (4 steps) on 4 vCPUs (AMD EPYC), summing to 16 s.", "r²SCAN+rVV10 single point with band energies, 4 runs (3 atoms, 49 k-points, cell with vacuum): from 5 s (bands at 21 k-points) to 7 s (bands at 40 k-points) on 4 vCPUs (AMD EPYC), summing to 25 s.", "HSE06 single point with band energies, 2 runs (3 atoms, bands at 2 k-points): 11 s (256 k-points) and 13 s (98 k-points, cell with vacuum) on 16 vCPUs (AMD EPYC).", "r²SCAN+rVV10+SOC single point with band energies (3 atoms, 36 k-points, bands at 10 k-points, cell with vacuum): 7 s on 4 vCPUs (AMD EPYC).", "Together these used 12 vCPU-minutes."]}}